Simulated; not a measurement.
{"formula": "LiB6O9F", "space_group": "Pna2_1", "property": "band gap under pressure", "method": {"name": "r²SCAN, from cells of slightly less and more volume with the shape and atoms relaxed, at 0 K", "program": "dft", "known_error": "In our tests of r²SCAN on nine mostly stiff crystals without moments, the gap's dE/d ln V was on average 1.0 eV from the measured one and its dE/dP 7 meV per GPa, though a soft crystal's error per GPa can be many times that."}, "notes": ["The remaining notes are on the crystal's structure and ground state.", "The gap in r²SCAN is typically 20 to 30% too narrow, by our tests."], "caution": "Some of these results are doubtful; see the notes after them.", "structure": {"cell": {"a": 7.62, "b": 8.536, "c": 10.854}, "sites": [["Li", "4a", 0.2364, 0.1978, 0.0005], ["B", "4a", 0.043, 0.4028, 0.167], ["B", "4a", 0.051, 0.6562, 0.2597], ["B", "4a", 0.0627, 0.1497, 0.2586], ["B", "4a", 0.0992, 0.9123, 0.3783], ["B", "4a", 0.1283, 0.8951, 0.9271], ["B", "4a", 0.1354, 0.3914, 0.5876], ["O", "4a", 0.0625, 0.7954, 0.8393], ["O", "4a", 0.0677, 0.0442, 0.9374], ["O", "4a", 0.0647, 0.2906, 0.672], ["O", "4a", 0.0836, 0.5479, 0.5847], ["O", "4a", 0.101, 0.2495, 0.1613], ["O", "4a", 0.1066, 0.745, 0.3535], ["O", "4a", 0.1105, 0.5027, 0.2524], ["O", "4a", 0.1383, 0.0083, 0.2713], ["O", "4a", 0.2486, 0.3328, 0.5042], ["F", "4a", 0.2359, 0.9302, 0.4694]], "relaxed_in": "r²SCAN", "starting_structure": "a calculated one from the Materials Project"}, "values": {"gap_slope_with_pressure_meV_per_GPa": null, "gap_slope_with_log_volume_eV": null, "least_direct_gap_slope_with_log_volume_eV": null, "hydrostatic_bulk_modulus_GPa": 30.9}, "ground_state": {"method": "r²SCAN", "program": "dft", "energy_above_hull_meV_per_atom": 0, "band_gap_eV": 7.2, "magnetic_order": "none"}, "notes_on_the_results": {"notes": ["With 2% less and more volume (steps of 0.02 in ln V), and the shape and atoms relaxed, the pressure changes by +0.65 and −0.58 GPa, which is a bulk modulus of 30.9 GPa. Each 1% of volume changes a by 0.74%, b by 0.31% and c by −0.05%.", "The r²SCAN gap changes by −18 meV when squeezed and by −10 meV when stretched. Those make no single slope. The squeezed side alone gives a dE/d ln V of 0.92 eV and the stretched side −0.48, and neither counts as a result.", "The least direct gap changes by −18 meV when squeezed and by −10 meV when stretched. Those make no single slope. The squeezed side alone gives a dE/d ln V of 0.92 eV and the stretched side −0.48, and neither counts as a result."]}, "run_times": {"this_property": ["r²SCAN relaxation in a fixed cell, 8 runs (68 atoms, 72 k-points): from 26 s (2 steps) to 2.1 min (6 steps) on 16 vCPUs, summing to 11 min.", "r²SCAN single point with band energies, 3 runs (68 atoms, 3×3×3 k-mesh, bands at 42 k-points): 31 to 39 s each on 16 vCPUs, summing to 1.7 min.", "Together these used 3.3 vCPU-hours."]}}